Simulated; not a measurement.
{"formula": "CsK3Na8", "space_group": "P3m1", "property": "orbital make-up of the electronic states", "method": {"name": "r²SCAN, with Löwdin's projections of the states", "program": "our DFT code", "known_error": "In our tests on 61 crystals, our DFT code and VASP agreed within 0.05 eV on a centre and 1 point on a share nine times in ten, but another choice of orbitals often changes a share by 10 to 60% of itself, and typically moves a centre by 0.1 eV, or by 0.3 for an early metal's d and 0.7 for a metal's p."}, "notes": ["Our DFT code projects the states on free atoms' orbitals, made orthogonal by Löwdin's method, and our own script averages over energy, so counts and shares are approximate.", "A shell's centre is the mean energy of the middle 80% of its filled states, over all its element's atoms, and its marks are the means around their 10% and 90% points. Its count includes its share of the bonds, so a formally empty shell has one too.", "Energies are from the Fermi level, and states are counted down to −17 eV. A shell may have gaps between its marks, so its centre is a mean and needn't be a level. Weight in a distant band can pull a mark far out, and the centre too.", "Densities of states are of both spins, and are converged to about 5%, except beside narrow peaks and in dips. Those at the Fermi level are averaged over about 0.1 eV, so beside a steep edge they take in its tail.", "These states are calculated without spin–orbit coupling, which would split Cs 5p."], "values": {"filled_shells": {"Cs 5p": {"electrons_per_atom": 6.0, "centre_eV": -10.75, "lower_mark_eV": -10.8, "upper_mark_eV": -10.7}, "K 3p": {"electrons_per_atom": 6.0, "centre_eV": -16.08, "lower_mark_eV": -16.1, "upper_mark_eV": -16.0}}, "states_at_the_fermi_level_per_eV_per_atom": 0.56, "mean_states_per_eV_per_atom_in_ranges_from_the_fermi_level": {"−1.5 to 0 eV": 0.45, "−0.3 to 0 eV": 0.53, "0 to 0.3 eV": 0.63, "0 to 1.5 eV": 0.71}}, "structure": {"cell": {"a": 7.554, "c": 12.538}, "sites": [["Cs", "1a", 0, 0, 0], ["K", "1a", 0, 0, 0.3814], ["K", "1b", "1/3", "2/3", 0.4985], ["K", "1b", "1/3", "2/3", 0.8675], ["Na", "1c", "2/3", "1/3", 0.4342], ["Na", "1c", "2/3", "1/3", 0.9351], ["Na", "3d", 0.4995, 0.5005, 0.1926], ["Na", "3d", 0.8319, 0.1681, 0.682]], "relaxed_in": "r²SCAN", "starting_structure": "a calculated one from the Alexandria database"}, "ground_state": {"method": "r²SCAN", "program": "our DFT code", "energy_above_hull_meV_per_atom": 4, "magnetic_order": "none"}, "notes_on_the_results": {"notes": ["Within 1.5 eV of the Fermi level the density of states, per eV and atom and averaged over about 0.1 eV, is highest (0.94) at +1.25 eV. Within 1.5 eV of the Fermi level it is lowest (0.27) at the lower end of that range."]}, "run_times": {"this_property": ["Our DFT code, r²SCAN single point with density of states (12 atoms, 108 k-points, 600-point k-mesh for the density of states): 39 s on 16 vCPUs (Intel Xeon)."]}}